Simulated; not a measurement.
{"material": "amorphous P₀.₇Sn₀.₃O₂.₃₅ on InP", "family": "amorphous insulators on silicon, germanium and other cubic channels", "design": {"channel": "InP", "host": "P", "guest": "Sn", "share": 0.3, "nitrogen": 0}, "what": "one cell of amorphous P₀.₇Sn₀.₃O₂.₃₅", "formula": "Sn10O80P24", "method": "Quenched from the melt with the learned potential PET-MAD, which also gave the vibrations, and relaxed with its cell in r²SCAN (our DFT code). The gap with vibrations is from one snapshot, so its difference from the gap at rest is noisy. A gap is at Γ. It passes over one filled level for every 20 anions, and up to as many empty ones that are spread over fewer than ten atoms. The optical permittivity is from r²SCAN in VASP.", "check_against_measurements": {"summary": "This method failed its check, against internal photoemission from one group on 12 channels and photoemission from seven groups on silicon. Between channels, a change in the insulator's conduction edge over the channel's valence edge was 0.68 eV off (root mean square), where 0.5 was allowed and predicting no change gives 0.70. A change of insulator was 0.69 eV off for electrons, against 0.64, and 0.87 for holes, against 0.92. Without silica, both were about twice as far off as predicting no change. Against internal photoemission, the conduction edges of insulators other than silica lay 0.5 eV too low on silicon, on average, and 0.5 eV too high on germanium. Barriers for holes were 0.7 eV too high on average, and Al₂O₃'s and HfO₂'s on silicon 0.9 to 2.3 eV too high. Nine of the alloy channels weren't compared, SiGe among them. The channel's gap, which the barrier for electrons subtracts, is unchecked, as are the density, the permittivity and the bonds.", "properties": {}}, "caveats": ["By our own rule, a cell is partly crystallised if its cations' strongest Bragg peak is over half a perfect crystal's. Glassy ones have 0.15 to 0.4 of it, and some lie between.", "The hybrid's gaps of these glasses can miss those of real films by about 2 eV either way. Silica's is 9.9 eV against a measured 8.9 (Afanas'ev and Stesmans, 2000)."], "quench_ps": 14.1, "partly_crystallised": false, "density_g_cm3": 2.704, "optical_permittivity_zz": 2.17, "gap_ev": {"r2scan": 3.188, "hse06": 4.325, "dielectric_dependent_pbe0": 7.29, "dielectric_dependent_pbe0_with_vibrations": 6.787}, "cations": {"P": {"anions_around": 4.0, "median_bond_angstrom": 1.541}, "Sn": {"anions_around": 5.8, "median_bond_angstrom": 2.059}}, "largest_force_left_ev_angstrom": 0.051, "structure_from_learned_potential": {"lattice_angstrom": [[12.724, 0.0, 0.0], [0.0, 12.724, 0.0], [0.0, 0.0, 12.724]], "sites_fractional": [["O", 0.2248, 0.3832, 0.9952], ["P", 0.3513, 0.0298, 0.2542], ["O", 0.7794, 0.0917, 0.1707], ["O", 0.7928, 0.2844, 0.2317], ["P", 0.6173, 0.1831, 0.9861], ["O", 0.8561, 0.6604, 0.3066], ["O", 0.0222, 0.5913, 0.4528], ["O", 0.0702, 0.2724, 0.9473], ["Sn", 0.7433, 0.3932, 0.3303], ["O", 0.2944, 0.2738, 0.6828], ["O", 0.0672, 0.3659, 0.1178], ["P", 0.5925, 0.2051, 0.3678], ["O", 0.6344, 0.5139, 0.7926], ["O", 0.6208, 0.1892, 0.2487], ["O", 0.9389, 0.9982, 0.5144], ["O", 0.6894, 0.734, 0.6604], ["P", 0.189, 0.3999, 0.1197], ["Sn", 0.6033, 0.6559, 0.0633], ["O", 0.5104, 0.1649, 0.0219], ["O", 0.1466, 0.1387, 0.3721], ["O", 0.5045, 0.8652, 0.7033], ["O", 0.8747, 0.1721, 0.437], ["O", 0.0432, 0.7998, 0.7292], ["O", 0.5153, 0.6709, 0.796], ["O", 0.2562, 0.3002, 0.3952], ["Sn", 0.954, 0.2987, 0.4968], ["O", 0.3723, 0.14, 0.2074], ["O", 0.9452, 0.1721, 0.6131], ["Sn", 0.0056, 0.888, 0.6041], ["O", 0.4151, 0.9395, 0.0044], ["O", 0.9978, 0.4556, 0.9603], ["Sn", 0.623, 0.0294, 0.5602], ["O", 0.5273, 0.5592, 0.9583], ["O", 0.0912, 0.6394, 0.627], ["O", 0.0042, 0.4443, 0.6509], ["O", 0.7423, 0.6851, 0.1359], ["O", 0.8412, 0.3523, 0.6013], ["P", 0.2332, 0.0247, 0.6418], ["O", 0.6041, 0.9579, 0.0998], ["O", 0.6869, 0.2423, 0.0729], ["O", 0.6953, 0.5298, 0.4334], ["P", 0.5878, 0.6046, 0.8635], ["P", 0.511, 0.4818, 0.2509], ["O", 0.4745, 0.9688, 0.5396], ["P", 0.1186, 0.7045, 0.7322], ["P", 0.1746, 0.3202, 0.9039], ["O", 0.4757, 0.3957, 0.7666], ["O", 0.6344, 0.2491, 0.8847], ["O", 0.8653, 0.4577, 0.7786], ["O", 0.2547, 0.0928, 0.5522], ["O", 0.5236, 0.5646, 0.1666], ["P", 0.6893, 0.9632, 0.0052], ["O", 0.5282, 0.5408, 0.6295], ["O", 0.8517, 0.8466, 0.6436], ["Sn", 0.3567, 0.2785, 0.2767], ["P", 0.8812, 0.1025, 0.5394], ["O", 0.0344, 0.7779, 0.4995], ["O", 0.6851, 0.8851, 0.5363], ["O", 0.4798, 0.2476, 0.3717], ["P", 0.0989, 0.6732, 0.5046], ["P", 0.5169, 0.8954, 0.0276], ["O", 0.1545, 0.9455, 0.429], ["P", 0.2071, 0.0293, 0.3726], ["P", 0.609, 0.6096, 0.4034], ["O", 0.5733, 0.125, 0.6669], ["O", 0.2051, 0.6706, 0.4628], ["O", 0.8936, 0.2992, 0.0391], ["O", 0.5115, 0.5464, 0.3605], ["O", 0.839, 0.5513, 0.6073], ["O", 0.2245, 0.0088, 0.2469], ["O", 0.7974, 0.7305, 0.4925], ["O", 0.5154, 0.7804, 0.071], ["P", 0.8808, 0.45, 0.6581], ["P", 0.1457, 0.2565, 0.4155], ["O", 0.4095, 0.7765, 0.5676], ["O", 0.6283, 0.3646, 0.6619], ["O", 0.3145, 0.9277, 0.6519], ["O", 0.4058, 0.4266, 0.2457], ["O", 0.7713, 0.0798, 0.5824], ["P", 0.3088, 0.1967, 0.7656], ["O", 0.2308, 0.7218, 0.7469], ["P", 0.7586, 0.8, 0.5844], ["P", 0.7625, 0.6302, 0.2405], ["O", 0.5728, 0.6856, 0.4824], ["P", 0.5615, 0.4549, 0.7057], ["O", 0.1522, 0.3921, 0.8122], ["P", 0.731, 0.1941, 0.1807], ["O", 0.2564, 0.0842, 0.7508], ["O", 0.6045, 0.899, 0.933], ["O", 0.2412, 0.3058, 0.1726], ["O", 0.678, 0.6642, 0.9181], ["Sn", 0.5495, 0.2464, 0.7524], ["O", 0.6017, 0.099, 0.4205], ["O", 0.1121, 0.266, 0.5309], ["Sn", 0.0232, 0.4858, 0.8074], ["O", 0.0527, 0.3087, 0.3589], ["O", 0.4232, 0.9454, 0.2289], ["O", 0.3316, 0.0524, 0.38], ["O", 0.8743, 0.4293, 0.4103], ["O", 0.6861, 0.0797, 0.9606], ["O", 0.067, 0.6305, 0.8183], ["O", 0.4189, 0.1775, 0.8089], ["P", 0.4257, 0.8883, 0.6148], ["O", 0.5983, 0.4025, 0.2566], ["O", 0.208, 0.5074, 0.1509], ["P", 0.9928, 0.3495, 0.0187], ["O", 0.6678, 0.285, 0.4191], ["O", 0.7925, 0.9171, 0.0139], ["O", 0.2446, 0.2276, 0.8749], ["Sn", 0.8681, 0.5911, 0.4566], ["O", 0.6568, 0.6683, 0.3046], ["O", 0.1243, 0.979, 0.6584], ["Sn", 0.5335, 0.7088, 0.6432], ["O", 0.7614, 0.5125, 0.2222]]}, "structure_after_r2scan": {"lattice_angstrom": [[11.803, 0.209, 0.173], [0.209, 12.653, 0.215], [0.173, 0.215, 13.213]], "sites_fractional": [["O", 0.2458, 0.3551, 0.9496], ["P", 0.3371, 0.9885, 0.2797], ["O", 0.8476, 0.1097, 0.1569], ["O", 0.8237, 0.2966, 0.2293], ["P", 0.5946, 0.2104, 0.0353], ["O", 0.8316, 0.6914, 0.3043], ["O", 0.028, 0.5912, 0.4163], ["O", 0.0447, 0.2986, 0.9392], ["Sn", 0.7507, 0.4067, 0.3153], ["O", 0.3579, 0.2239, 0.7309], ["O", 0.0964, 0.4081, 0.0812], ["P", 0.615, 0.1997, 0.3721], ["O", 0.6281, 0.5127, 0.8237], ["O", 0.6804, 0.1583, 0.273], ["O", 0.9331, 0.9989, 0.5189], ["O", 0.6757, 0.7337, 0.6576], ["P", 0.2325, 0.3936, 0.0691], ["Sn", 0.566, 0.6604, 0.0716], ["O", 0.4899, 0.2237, 0.1018], ["O", 0.1317, 0.1191, 0.4124], ["O", 0.4747, 0.8571, 0.7175], ["O", 0.8614, 0.1761, 0.4439], ["O", 0.1299, 0.7758, 0.6658], ["O", 0.5008, 0.6739, 0.8047], ["O", 0.2629, 0.2548, 0.3381], ["Sn", 0.9544, 0.3065, 0.4733], ["O", 0.3615, 0.089, 0.2184], ["O", 0.9824, 0.1816, 0.5863], ["Sn", 0.022, 0.8791, 0.5868], ["O", 0.3452, 0.9535, 0.0504], ["O", 0.0414, 0.4968, 0.9181], ["Sn", 0.6348, 0.0593, 0.6013], ["O", 0.495, 0.5674, 0.9699], ["O", 0.1671, 0.6268, 0.5496], ["O", 0.0295, 0.4656, 0.6186], ["O", 0.6975, 0.7152, 0.1496], ["O", 0.8544, 0.3655, 0.591], ["P", 0.2185, 0.0213, 0.6606], ["O", 0.558, 0.9445, 0.1204], ["O", 0.6977, 0.2451, 0.0956], ["O", 0.694, 0.5305, 0.4266], ["P", 0.5694, 0.6096, 0.8798], ["P", 0.4975, 0.4707, 0.2494], ["O", 0.4734, 0.0174, 0.592], ["P", 0.2027, 0.6759, 0.6513], ["P", 0.1623, 0.3001, 0.8826], ["O", 0.4541, 0.4019, 0.8003], ["O", 0.5904, 0.271, 0.9345], ["O", 0.8885, 0.4718, 0.7533], ["O", 0.2319, 0.1141, 0.5944], ["O", 0.4968, 0.5683, 0.1799], ["P", 0.6358, 0.9689, 0.0209], ["O", 0.5271, 0.534, 0.6594], ["O", 0.8688, 0.8211, 0.6442], ["Sn", 0.3828, 0.245, 0.2268], ["P", 0.8934, 0.1125, 0.5433], ["O", 0.0154, 0.761, 0.4884], ["O", 0.6933, 0.9116, 0.57], ["O", 0.4932, 0.2184, 0.3401], ["P", 0.108, 0.6799, 0.4478], ["P", 0.4549, 0.899, 0.0533], ["O", 0.1471, 0.9308, 0.4761], ["P", 0.1938, 0.0107, 0.4042], ["P", 0.5824, 0.5952, 0.4086], ["O", 0.5959, 0.1255, 0.7303], ["O", 0.1944, 0.7139, 0.3748], ["O", 0.8878, 0.4078, 0.0337], ["O", 0.497, 0.5181, 0.3618], ["O", 0.8429, 0.5655, 0.5884], ["O", 0.1976, 0.9787, 0.2885], ["O", 0.7776, 0.7498, 0.4892], ["O", 0.4555, 0.7784, 0.0718], ["P", 0.8978, 0.4647, 0.6357], ["P", 0.147, 0.245, 0.3845], ["O", 0.4565, 0.8239, 0.541], ["O", 0.6268, 0.3551, 0.711], ["O", 0.2965, 0.9223, 0.6295], ["O", 0.3947, 0.4049, 0.2466], ["O", 0.7905, 0.1072, 0.6174], ["P", 0.3196, 0.1435, 0.8109], ["O", 0.3289, 0.684, 0.6532], ["P", 0.7548, 0.8042, 0.5919], ["P", 0.7322, 0.655, 0.2462], ["O", 0.5291, 0.6464, 0.4956], ["P", 0.555, 0.4525, 0.7419], ["O", 0.1531, 0.356, 0.7804], ["P", 0.7744, 0.1966, 0.1892], ["O", 0.2735, 0.039, 0.7722], ["O", 0.5393, 0.9221, 0.9534], ["O", 0.2601, 0.291, 0.128], ["O", 0.6592, 0.67, 0.9367], ["Sn", 0.5224, 0.2455, 0.794], ["O", 0.6216, 0.1147, 0.455], ["O", 0.1294, 0.3058, 0.4829], ["Sn", 0.0591, 0.4909, 0.7669], ["O", 0.0408, 0.2725, 0.3263], ["O", 0.4026, 0.892, 0.2609], ["O", 0.3274, 0.0207, 0.4018], ["O", 0.8847, 0.4371, 0.396], ["O", 0.6226, 0.0936, 0.0053], ["O", 0.1707, 0.5976, 0.7407], ["O", 0.4125, 0.1332, 0.8864], ["P", 0.431, 0.9071, 0.6196], ["O", 0.6029, 0.4002, 0.2367], ["O", 0.2912, 0.4909, 0.0777], ["P", 0.0038, 0.4103, 0.9967], ["O", 0.6684, 0.3006, 0.4069], ["O", 0.7507, 0.9281, 0.0101], ["O", 0.202, 0.1845, 0.8682], ["Sn", 0.8627, 0.6161, 0.444], ["O", 0.619, 0.6736, 0.3182], ["O", 0.1004, 0.9782, 0.6822], ["Sn", 0.5048, 0.7029, 0.6494], ["O", 0.7524, 0.5392, 0.2216]]}, "run_times": ["r²SCAN and HSE06 on the channel's crystal in our DFT code (8 atoms): 28 s on 16 vCPUs (AMD EPYC).", "melt, quench and vibrations of the glass with PET-MAD, 6 runs (114 atoms): 1,634 to 2,052 s each on 4 vCPUs (AMD EPYC, Intel Xeon).", "r²SCAN relaxation of the glass in our DFT code, 6 runs (114 atoms): 377 to 1,208 s each on 16 vCPUs (AMD EPYC, Intel Xeon).", "levels of the glass in our DFT code, once with HSE06 and twice with dielectric-dependent PBE0, 6 runs (114 atoms): 309 to 858 s each on 16 vCPUs (AMD EPYC, Intel Xeon).", "melt and quench of the insulator on the channel with PET-MAD, 10 runs (254 atoms): 630 to 1,626 s each on 16 vCPUs (AMD EPYC, Intel Xeon).", "r²SCAN relaxation of the stack in our DFT code, 10 runs (254 atoms): 309 to 1,168 s each on 16 vCPUs (AMD EPYC, Intel Xeon)."]}